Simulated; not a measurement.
{"material": "amorphous SiO₂/largely crystalline HfO₂ with an oxide layer of 75% Ga and 25% Al", "family": "dipole layers between amorphous silica and largely crystalline hafnia", "design": {"dopant": "Al", "codopant": "Ga", "share": 75}, "added_cations_1e14_per_cm2": {"Al": 1.81, "Ga": 5.44}, "method": "Learned potentials made this structure. NEP89 quenched the two films, and PET-MAD relaxed them, and then, with every mass set to 25 u, melted the middle of the stack at 5000 K, held it at 3200 K for 4.5 ps, cooled it to 1400 K in 9 ps and then to 100 K, and relaxed it. r²SCAN at 500 eV (PAW, Γ point, dipole correction) then relaxed it for up to 12 steps, towards 0.12 eV/Å. Atoms tagged 0 stayed where the potentials put them, and those tagged 2 moved as one body. The undoped stacks' and crystalline oxides' values were calculated beforehand in the DFT code, with the same PAW files. A threshold shift is the vacuum step of a blank, which is the same stack with a layer of HfO₂, less this stack's.", "check_against_measurements": "This method missed its check: for six elements, differences between mean shifts were 0.32 V off, where 0.25 was allowed and predicting no change gives 0.44. That supports a large change's direction, and not its size. The other quantities are unchecked. Measured with Al alone, in other stacks: +40 mV for each 10¹⁴/cm² (Suarez-Segovia et al., IEEE Electron Device Letters), and +0.12 V for 0.56 nm of its oxide (Zheng et al., IEEE Transactions on Electron Devices, 2022). No measured shift was compared for Ga.", "limits": "There is no silicon channel, gate metal or fixed charge, and the layer was put at the interface by hand. The potentials have no explicit long-range electrostatics. PET-MAD's energies favour large dipoles more than r²SCAN's do, so it probably exaggerates differences between layers. The slab's free faces can set its gap. The melt's height is fixed by an assumed volume for each oxide, which the added thickness mostly repeats.", "note": "This is one small glass. Its step scatters from glass to glass by 0.6 to 1.2 V, depending on the layer, so only the mean of many is a prediction. A state's shares are as the DFT code divides it among the atoms, and another division would give other shares.", "zero_of_the_shifts": "The blank only adds HfO₂ to HfO₂, which should shift nothing, yet its vacuum step lies 0.26 ± 0.05 V from that of the stack with no layer, for an unknown cause. So the zero of these shifts is unsure by about that much, and those from the blank were mostly more negative than the measured ones.", "threshold_shift_of_all_cells_V": {"mean": 0.098, "standard_error": 0.073, "cells": 128, "mean_from_the_stack_with_no_layer": 0.363}, "r2SCAN": {"vacuum_step_hafnia_less_silica_eV": -2.424, "slab_gap_eV": 4.074, "highest_filled_state_shares": {"Si": 0.03, "O": 0.96, "Hf": 0.01, "Al": 0.0, "Ga": 0.01}, "lowest_empty_state_shares": {"Si": 0.02, "O": 0.51, "Hf": 0.26, "Al": 0.01, "Ga": 0.2}, "threshold_shift_V": 0.342, "largest_force_left_eV_per_angstrom": 0.118, "dopants": {"Al": {"effective_coordination_number": 3.89, "oxygen_bond_angstrom": 1.764, "share_of_its_oxygens_on_Si": 0.62, "share_of_its_oxygens_on_Hf": 0.0}, "Ga": {"effective_coordination_number": 4.42, "oxygen_bond_angstrom": 1.89, "share_of_its_oxygens_on_Si": 0.29, "share_of_its_oxygens_on_Hf": 0.62}}, "Si_O_Si_bridges": 42, "oxygens_on_one_Si": 12, "O_O_bonds": 0}, "structure_from_the_learned_potentials": {"cell_angstrom": [10.5, 10.5, 28.0], "elements": "Si Si Si O O Si O Si O O O O O Si O Si O Si O O O Si O O Si O O O O O Si Si Si O Si Si O Si O O O O Si O Si O O O O O Si Si O O O Si Si O O O Si O O Si O O O O O O O O Hf O O O Hf O O O O O O O O O O O Hf Hf O O O O Hf O Hf Hf Hf Hf Hf O O O O Hf O Hf O Hf Hf O O O O Hf O O Hf O Hf Hf Hf O O Hf Hf O Hf Hf O O O O Hf O O O O O O O O O O Al O Ga O Al Ga O Ga Ga O O Ga O O O O O Ga O", "tags": "10000010011110101010001000001111110011000001101000111111111011110110100012221221221222211111122111212121121212221121112221122111221221211122122111111111111111111111", "positions_angstrom": [[3.325, 6.412, 11.683], [4.351, 6.326, 8.629], [2.448, 8.462, 7.78], [2.838, 4.144, 5.94], [7.627, 9.33, 5.082], [5.653, 1.527, 7.529], [5.154, 0.76, 8.819], [7.677, 0.293, 5.777], [6.146, 0.677, 6.21], [1.98, 5.514, 11.942], [7.999, 8.44, 11.843], [3.87, 6.267, 10.166], [5.966, 9.609, 13.386], [7.079, 5.138, 5.882], [6.92, 2.078, 14.213], [1.261, 4.443, 6.19], [1.971, 3.403, 10.126], [0.442, 7.311, 6.131], [4.705, 9.671, 10.748], [1.574, 8.473, 6.397], [0.241, 3.421, 5.389], [9.214, 2.897, 5.705], [9.794, 6.532, 11.995], [8.537, 1.519, 5.046], [8.112, 7.9, 5.712], [5.745, 7.101, 8.471], [7.882, 7.853, 7.333], [10.353, 6.924, 7.582], [9.913, 3.55, 10.033], [0.536, 1.442, 11.151], [0.317, 7.265, 9.098], [9.605, 2.08, 10.735], [8.806, 7.378, 10.976], [0.66, 5.843, 9.786], [7.291, 6.694, 8.322], [4.309, 4.074, 6.619], [5.53, 1.32, 12.037], [5.822, 2.573, 13.001], [3.362, 9.729, 8.128], [4.557, 2.524, 6.931], [8.149, 4.062, 5.321], [8.451, 0.153, 7.194], [8.473, 1.536, 8.063], [9.786, 8.138, 9.953], [3.959, 10.463, 9.494], [7.405, 5.312, 7.474], [1.539, 8.305, 9.085], [3.285, 7.091, 7.694], [7.002, 2.208, 8.133], [9.685, 7.836, 5.278], [4.944, 10.304, 12.236], [0.599, 5.866, 12.712], [7.894, 6.543, 9.85], [2.802, 7.912, 11.982], [0.035, 4.423, 13.204], [0.235, 3.651, 14.61], [2.026, 2.03, 11.034], [8.988, 1.187, 9.535], [1.832, 3.347, 14.79], [4.376, 4.826, 8.053], [2.984, 2.372, 14.141], [7.03, 6.713, 13.765], [2.552, 2.2, 12.57], [0.757, 4.26, 9.419], [0.984, 4.418, 7.81], [2.91, 0.957, 10.202], [3.602, 10.266, 13.1], [9.368, 2.627, 7.303], [8.671, 1.989, 12.034], [7.318, 6.586, 5.148], [1.026, 5.926, 5.552], [5.529, 4.662, 5.693], [1.228, 9.934, 18.761], [3.694, 6.448, 21.132], [6.181, 1.202, 22.891], [3.694, 9.948, 21.133], [6.299, 2.993, 18.819], [6.223, 6.449, 20.934], [0.976, 6.444, 20.955], [5.134, 4.685, 19.302], [6.18, 4.7, 22.888], [3.381, 1.195, 22.951], [5.02, 1.123, 19.185], [8.621, 8.196, 22.954], [0.935, 4.695, 22.911], [6.181, 8.205, 22.884], [8.95, 2.942, 21.139], [7.558, 1.332, 19.082], [6.43, 9.951, 18.808], [2.579, 8.694, 13.759], [4.983, 8.265, 19.173], [9.807, 8.003, 15.694], [3.923, 8.393, 15.292], [6.223, 9.955, 20.93], [2.232, 6.446, 22.534], [7.051, 8.452, 15.498], [1.333, 6.339, 18.855], [9.157, 4.648, 17.621], [10.068, 1.193, 21.434], [9.063, 1.264, 17.745], [7.474, 9.947, 22.519], [2.712, 9.822, 17.339], [0.977, 9.947, 20.953], [8.706, 10.27, 14.187], [5.29, 6.754, 17.061], [2.232, 2.944, 22.534], [7.851, 6.31, 17.08], [10.065, 4.693, 21.437], [7.606, 4.629, 18.945], [7.473, 6.446, 22.521], [2.232, 9.946, 22.535], [8.95, 9.944, 21.137], [2.319, 8.095, 19.079], [2.324, 4.642, 18.674], [6.225, 2.945, 20.931], [1.231, 3.05, 18.932], [5.221, 2.643, 17.045], [7.473, 8.084, 18.989], [7.473, 2.943, 22.52], [3.381, 8.196, 22.95], [4.812, 4.698, 21.415], [3.668, 8.036, 17.434], [6.335, 6.341, 18.784], [0.978, 2.94, 20.952], [3.696, 2.947, 21.135], [8.952, 8.186, 17.606], [3.829, 1.07, 17.261], [2.326, 1.422, 18.58], [4.811, 8.2, 21.413], [4.813, 1.198, 21.414], [3.226, 1.326, 15.381], [0.936, 8.197, 22.911], [8.619, 4.693, 22.952], [10.31, 4.672, 19.353], [10.066, 8.196, 21.436], [7.813, 2.965, 16.981], [10.334, 1.081, 19.323], [10.247, 8.471, 19.168], [0.937, 1.197, 22.911], [8.623, 1.192, 22.953], [10.288, 4.823, 15.707], [8.951, 6.445, 21.142], [3.38, 4.697, 22.949], [2.124, 6.829, 16.844], [5.279, 10.074, 16.983], [8.624, 1.494, 13.682], [4.53, 2.935, 13.965], [6.644, 6.57, 15.656], [7.996, 10.022, 17.449], [5.967, 5.381, 13.277], [0.576, 6.587, 15.757], [9.796, 2.335, 14.694], [5.485, 9.361, 15.238], [6.398, 3.149, 15.712], [10.452, 10.279, 17.049], [1.14, 6.825, 13.983], [7.602, 8.567, 13.593], [6.149, 4.824, 15.06], [4.462, 6.028, 12.75], [10.244, 6.427, 17.626], [10.333, 2.912, 17.498], [1.123, 9.843, 14.19], [10.187, 9.754, 15.195], [6.342, 3.933, 12.373]]}, "structure_after_r2SCAN": {"cell_angstrom": [10.5, 10.5, 28.0], "elements": "Si Si Si O O Si O Si O O O O O Si O Si O Si O O O Si O O Si O O O O O Si Si Si O Si Si O Si O O O O Si O Si O O O O O Si Si O O O Si Si O O O Si O O Si O O O O O O O O Hf O O O Hf O O O O O O O O O O O Hf Hf O O O O Hf O Hf Hf Hf Hf Hf O O O O Hf O Hf O Hf Hf O O O O Hf O O Hf O Hf Hf Hf O O Hf Hf O Hf Hf O O O O Hf O O O O O O O O O O Al O Ga O Al Ga O Ga Ga O O Ga O O O O O Ga O", "tags": "10000010011110101010001000001111110011000001101000111111111011110110100012221221221222211111122111212121121212221121112221122111221221211122122111111111111111111111", "positions_angstrom": [[3.123, 6.498, 11.589], [4.351, 6.326, 8.629], [2.448, 8.462, 7.78], [2.838, 4.144, 5.94], [7.627, 9.33, 5.082], [5.653, 1.527, 7.529], [5.098, 0.824, 8.837], [7.677, 0.293, 5.777], [6.146, 0.677, 6.21], [1.854, 5.507, 11.902], [7.86, 8.542, 11.764], [3.806, 6.267, 10.147], [5.707, 9.707, 13.293], [7.079, 5.138, 5.882], [6.649, 2.238, 14.021], [1.261, 4.443, 6.19], [1.879, 3.434, 10.071], [0.442, 7.311, 6.131], [4.576, 9.681, 10.695], [1.574, 8.473, 6.397], [0.241, 3.421, 5.389], [9.214, 2.897, 5.705], [9.653, 6.627, 11.944], [8.537, 1.519, 5.046], [8.112, 7.9, 5.712], [5.745, 7.101, 8.471], [7.882, 7.853, 7.333], [10.353, 6.924, 7.582], [9.818, 3.598, 9.977], [0.41, 1.521, 11.178], [0.266, 7.316, 9.092], [9.498, 2.149, 10.695], [8.708, 7.488, 10.924], [0.56, 5.881, 9.785], [7.291, 6.694, 8.322], [4.309, 4.074, 6.619], [5.219, 1.414, 11.927], [5.524, 2.688, 12.844], [3.362, 9.729, 8.128], [4.557, 2.524, 6.931], [8.149, 4.062, 5.321], [8.451, 0.153, 7.194], [8.473, 1.536, 8.063], [9.726, 8.217, 9.913], [3.884, 10.514, 9.454], [7.405, 5.312, 7.474], [1.517, 8.315, 9.071], [3.285, 7.091, 7.694], [7.002, 2.208, 8.133], [9.685, 7.836, 5.278], [4.695, 10.379, 12.151], [0.438, 5.892, 12.587], [7.864, 6.561, 9.844], [2.455, 7.963, 11.763], [-0.181, 4.45, 13.019], [-0.062, 3.727, 14.456], [1.903, 2.067, 10.956], [8.978, 1.173, 9.526], [1.544, 3.463, 14.681], [4.376, 4.826, 8.053], [2.705, 2.486, 14.048], [6.806, 6.823, 13.609], [2.437, 2.317, 12.469], [0.671, 4.305, 9.386], [0.984, 4.418, 7.81], [2.777, 0.971, 10.145], [3.33, 10.308, 12.966], [9.368, 2.627, 7.303], [8.466, 2.126, 11.917], [7.318, 6.586, 5.148], [1.026, 5.926, 5.552], [5.529, 4.662, 5.693], [0.716, 10.045, 18.528], [3.125, 6.566, 20.882], [5.612, 1.32, 22.641], [3.125, 10.066, 20.884], [5.795, 3.12, 18.581], [5.654, 6.567, 20.684], [0.407, 6.562, 20.705], [4.611, 4.803, 19.055], [5.611, 4.818, 22.638], [2.812, 1.313, 22.702], [4.495, 1.237, 18.972], [8.052, 8.314, 22.704], [0.366, 4.813, 22.661], [5.612, 8.323, 22.634], [8.381, 3.06, 20.89], [7.041, 1.454, 18.837], [5.962, 10.069, 18.586], [2.231, 8.756, 13.539], [4.461, 8.368, 18.952], [9.388, 8.116, 15.426], [3.52, 8.5, 15.121], [5.654, 10.074, 20.68], [1.664, 6.564, 22.285], [6.657, 8.54, 15.391], [0.807, 6.47, 18.631], [8.662, 4.75, 17.37], [9.499, 1.311, 21.184], [8.562, 1.388, 17.493], [6.905, 10.065, 22.269], [2.243, 9.92, 17.148], [0.408, 10.065, 20.704], [8.344, 10.4, 14.058], [4.819, 6.856, 16.839], [1.663, 3.062, 22.284], [7.376, 6.408, 16.88], [9.496, 4.811, 21.187], [7.096, 4.735, 18.706], [6.904, 6.564, 22.271], [1.663, 10.064, 22.285], [8.381, 10.062, 20.888], [1.796, 8.214, 18.88], [1.795, 4.767, 18.487], [5.656, 3.063, 20.682], [0.715, 3.168, 18.698], [4.718, 2.754, 16.838], [6.959, 8.197, 18.741], [6.904, 3.061, 22.271], [2.812, 8.314, 22.701], [4.243, 4.816, 21.165], [3.182, 8.131, 17.23], [5.834, 6.444, 18.556], [0.409, 3.058, 20.702], [3.127, 3.065, 20.886], [8.422, 8.276, 17.321], [3.353, 1.152, 17.111], [1.802, 1.533, 18.364], [4.242, 8.318, 21.163], [4.244, 1.316, 21.164], [2.836, 1.37, 15.21], [0.368, 8.315, 22.662], [8.05, 4.811, 22.702], [9.769, 4.79, 19.109], [9.497, 8.314, 21.187], [7.314, 3.075, 16.751], [9.796, 1.204, 19.084], [9.712, 8.579, 18.905], [0.368, 1.315, 22.662], [8.054, 1.31, 22.703], [9.901, 4.915, 15.49], [8.382, 6.563, 20.892], [2.811, 4.815, 22.7], [1.651, 6.933, 16.667], [4.836, 10.192, 16.793], [8.32, 1.613, 13.541], [4.299, 2.992, 13.953], [6.196, 6.68, 15.455], [7.537, 10.139, 17.249], [5.719, 5.523, 13.097], [0.142, 6.691, 15.546], [9.517, 2.403, 14.56], [5.094, 9.449, 15.078], [5.873, 3.252, 15.482], [10.01, 10.427, 16.812], [0.925, 6.861, 13.867], [7.346, 8.675, 13.487], [5.794, 4.949, 14.855], [4.227, 6.285, 12.735], [9.745, 6.539, 17.366], [9.841, 3.03, 17.262], [0.769, 9.89, 13.964], [9.855, 9.877, 14.994], [5.936, 4.06, 12.172]]}, "run_times": ["melt and quench of 2 cells with the learned potential PET-MAD, 64 runs (164 atoms): 2,758 to 4,999 s each on 4 vCPUs (AMD EPYC, Intel Xeon).", "r²SCAN relaxation, 128 runs (164 atoms): 114 to 558 s each on 16 vCPUs (AMD EPYC, Intel Xeon).", "HSE06 single point, 4 runs (164 atoms): 427 to 525 s each on 16 vCPUs (AMD EPYC)."]}